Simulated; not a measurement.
{"formula": "Sr2Si2Se5", "space_group": "P2_1/c", "property": "point defect", "of": {"defect": "Cl on Se's site", "site": ["Se", "4e", 0.3311, 0.5086, 0.2872]}, "method": {"name": "HSE06 supercell at one k-point, with the atoms held where r²SCAN+rVV10 left them after a search in PBEsol, and corrected for its size", "program": "VASP 6.6.1, with our DFT code for the band gap and the permittivities, and pydefect 0.10.1 for the correction"}, "notes": ["Only the nearest neighbours are listed, so longer bonds may be left out.", "The remaining notes are on the crystal's structure and ground state.", "The gap in r²SCAN+rVV10 is typically 20 to 30% too narrow, by our tests."], "caution": "Some of these results are doubtful; see the notes after them.", "structure": {"cell": {"a": 8.367, "b": 12.18, "c": 12.033, "beta": 130.97}, "sites": [["Sr", "4e", 0.0165, 0.1614, 0.4681], ["Sr", "4e", 0.4546, 0.6987, 0.521], ["Si", "4e", 0.161, 0.0507, 0.1583], ["Si", "4e", 0.49, 0.0174, 0.6911], ["Se", "4e", 0.0735, 0.2001, 0.2193], ["Se", "4e", 0.0937, 0.0845, 0.9386], ["Se", "4e", 0.2602, 0.5557, 0.9646], ["Se", "4e", 0.3311, 0.5086, 0.2872], ["Se", "4e", 0.4732, 0.7055, 0.7935]], "relaxed_in": "r²SCAN+rVV10", "starting_structure": "a guess, made by putting other elements into another crystal's structure, and relaxing or resizing it with learned potentials"}, "values": {"host_band_gap_eV": 2.85, "stable_charges": null, "transition_levels": [{"charges": "+1/-1", "above_valence_band_eV": null, "below_conduction_band_eV": null}]}, "ground_state": {"method": "r²SCAN+rVV10", "program": "our DFT code", "energy_above_hull_meV_per_atom": 0, "magnetic_order": "none"}, "notes_on_the_results": {"notes": ["Charges from +1 to −1 were calculated, in a supercell of 72 atoms whose images lie 12.0 Å apart. There, at one mean-value k-point, away from Γ, VASP relaxed 13 defect structures with PBEsol, and then, with r²SCAN+rVV10, the best at each charge that the defect held. A relaxation stops, often at its first step in the second functional, once it is predicted to gain under 4 meV more in the first or 8 meV in the second, and that gain is counted. One that runs out of steps may have up to 50 meV left. The size correction (after Kumagai and Oba) uses a static permittivity of 10.3 to 12.6 by axis. Of three sites it is on the one that is lowest at a charge of +1, by 0.16 and 0.45 eV in PBEsol. Its other charges were started only there, and on another site its levels may differ. Of the five sites that Se has, only three were calculated.", "VASP then ran HSE06 on four of the defect's structures and on the perfect cell, with the atoms held. Those are the states that were stable in r²SCAN or might become so, and the hybrid hasn't tested any other charge. The valence-band top is the perfect cell's highest level, moved by r²SCAN's step from its k-point to the true top, and the gap of 2.8 eV is HSE06's by our DFT code.", "As the Fermi level rises through the gap, the defect's charge seems to go from +1 to −1. (+1/−1) isn't settled: at a charge of 0, the study in r²SCAN, with self-interaction taken out, traps its electron, and the hybrid binds it less than that study does, and by under 0.6 eV if at all, on a structure from that study. Whatever that state's energy, the charges +1 and −1 cross 2.45 eV above the valence-band top and 0.40 eV below the conduction-band bottom, so the donor level is at least that deep. The charge of −1 may not be stable at all, since the state at a charge of 0 may lie lower.", "Counting from the valence-band top, the study from r²SCAN+rVV10's energies, in the same gap, has (+1/0) at 2.33 eV; (0/−1) at 2.42 eV. That study's energy at a charge of 0 isn't plain r²SCAN's, whose self-interaction tends to spread a carrier. The trapped electron's energy is taken from its orbital, as calculated in the same structure without that carrier. Not all of that study's levels are settled.", "At a charge of +1, it has 3 Sr at 2.95 to 2.98 Å, 2 Se at 3.54 Å and 1 Si at 3.57 Å, where Se had 1 Si at 2.28 Å, 2 Sr at 3.09 Å and 2 Se at 3.66 Å, and lies 0.3 Å off the site, and one Si atom has moved 1.0 Å away from the defect's site. At a charge of −1, it has 3 Sr at 2.95 to 2.98 Å, 1 Si at 3.05 Å and 3 Se at 3.27 to 3.56 Å, where Se had 1 Si at 2.28 Å and 2 Sr at 3.09 Å, and lies 0.7 Å off the site.", "With self-interaction taken out, the study in r²SCAN traps an electron 0.52 eV from the conduction-band bottom, at a charge of 0. Methods can differ by half an eV or more on such a carrier, even on one structure.", "These further numbers aren't settled. A state at a charge of 0 isn't counted, since a carrier is bound less than in r²SCAN with its self-interaction taken out. If it is counted, then by HSE06's own states, at +1, 0 and −1, the metastable (+1/0) lies 0.28 eV below the conduction-band bottom.", "HSE06 often makes so wide a gap too narrow, by a few tenths of an eV or, in the widest, by over 2 eV, so levels may lie further from one edge or both than is given, and one just inside the true gap may be missed."], "on_the_method": {"known_error": "Twenty donors' levels were 0.13 eV from measured ones on average, but the eight deeper than 0.1 eV were 0.3 off and the worst 1.2."}}, "run_times": {"this_property": ["Our DFT code, r²SCAN single point (36 atoms, 12 k-points): 27 s on 4 vCPUs (AMD EPYC).", "Our DFT code, r²SCAN single point (36 atoms, 54 k-points): 24 s on 16 vCPUs (AMD EPYC).", "Our DFT code, r²SCAN single point with band energies, 4 runs (36 atoms): from 17 s (12 k-points, bands at 15 k-points) to 50 s (12 k-points, bands at 55 k-points) on 16 vCPUs, summing to 2.3 min.", "Our DFT code, HSE06 single point with band energies (36 atoms, 8 k-points, bands at 6 k-points): 12 min on 32 vCPUs (Intel Xeon).", "Our DFT code, r²SCAN DFPT Γ-point phonons, permittivity and Born charges with their ground state (36 atoms, 24 k-points, further k-points of its own for the field's response): 7.5 min on 16 vCPUs (Intel Xeon).", "pydefect, finite-size charge corrections, 28 runs: 2 to 4 s each on 4 vCPUs, summing to 71 s.", "Its runs, timed or not, include those on the perfect crystal, and the semilocal search for the defect's structures."]}}